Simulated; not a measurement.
{"material": "amorphous SiO₂/largely crystalline HfO₂ with an oxide layer of 50% Lu and 50% V", "family": "dipole layers between amorphous silica and largely crystalline hafnia", "design": {"dopant": "V", "codopant": "Lu", "share": 50}, "added_cations_1e14_per_cm2": {"Lu": 3.63, "V": 3.63}, "method": "Learned potentials made this structure. NEP89 quenched the two films, and PET-MAD relaxed them, and then, with every mass set to 25 u, melted the middle of the stack at 5000 K, held it at 3200 K for 4.5 ps, cooled it to 1400 K in 9 ps and then to 100 K, and relaxed it. r²SCAN at 500 eV (PAW, Γ point, dipole correction) then relaxed it for up to 12 steps, towards 0.12 eV/Å. Atoms tagged 0 stayed where the potentials put them, and those tagged 2 moved as one body. The undoped stacks' and crystalline oxides' values were calculated beforehand in the DFT code, with the same PAW files. A threshold shift is the vacuum step of a blank, which is the same stack with a layer of HfO₂, less this stack's.", "check_against_measurements": "This method missed its check: for six elements, differences between mean shifts were 0.32 V off, where 0.25 was allowed and predicting no change gives 0.44. That supports a large change's direction, and not its size. The other quantities are unchecked. No measured shift was compared for Lu. No measured shift was compared for V.", "limits": "There is no silicon channel, gate metal or fixed charge, and the layer was put at the interface by hand. The potentials have no explicit long-range electrostatics. PET-MAD's energies favour large dipoles more than r²SCAN's do, so it probably exaggerates differences between layers. The slab's free faces can set its gap. The melt's height is fixed by an assumed volume for each oxide, which the added thickness mostly repeats.", "note": "This is one small glass. Its step scatters from glass to glass by 0.6 to 1.2 V, depending on the layer, so only the mean of many is a prediction. A state's shares are as the DFT code divides it among the atoms, and another division would give other shares.", "zero_of_the_shifts": "The blank only adds HfO₂ to HfO₂, which should shift nothing, yet its vacuum step lies 0.26 ± 0.05 V from that of the stack with no layer, for an unknown cause. So the zero of these shifts is unsure by about that much, and those from the blank were mostly more negative than the measured ones. This layer's mean shift is negative from the blank and positive from the stack with no layer, so the calculation doesn't show which way it moves a threshold.", "threshold_shift_of_all_cells_V": {"mean": -0.132, "standard_error": 0.076, "cells": 128, "mean_from_the_stack_with_no_layer": 0.132}, "r2SCAN": {"vacuum_step_hafnia_less_silica_eV": -1.12, "slab_gap_eV": 1.891, "highest_filled_state_shares": {"O": 0.95, "Si": 0.0, "Hf": 0.05, "Lu": 0.0, "V": 0.0}, "lowest_empty_state_shares": {"O": 0.23, "Si": 0.02, "Hf": 0.01, "Lu": 0.0, "V": 0.75}, "threshold_shift_V": -0.472, "largest_force_left_eV_per_angstrom": 0.082, "dopants": {"Lu": {"effective_coordination_number": 5.3, "oxygen_bond_angstrom": 2.231, "share_of_its_oxygens_on_Si": 0.15, "share_of_its_oxygens_on_Hf": 0.7}, "V": {"effective_coordination_number": 3.71, "oxygen_bond_angstrom": 1.715, "share_of_its_oxygens_on_Si": 0.47, "share_of_its_oxygens_on_Hf": 0.24}}, "Si_O_Si_bridges": 42, "oxygens_on_one_Si": 12, "O_O_bonds": 0}, "structure_from_the_learned_potentials": {"cell_angstrom": [10.5, 10.5, 29.0], "elements": "O O O Si O Si O Si O O O Si Si O Si O Si O O Si O O O Si Si O O O Si Si O Si O Si O Si O Si O Si O O Si O Si O O O O Si O O O O O O O O O O Si O Si O Si O O O O O Si O O O O O Hf O Hf Hf Hf Hf O O O O Hf O O Hf O O Hf O O Hf O O Hf O O O Hf O O O O Hf O Hf Hf O O O Hf O Hf O Hf O Hf O O Hf O O O O O O O O O O Hf Hf O Hf O Hf O O Hf O O O O O Lu O O O V V V V O Lu O O O O Lu O Lu O O O", "tags": "000101100101110000010110110111000110101010011011010010101100001101010001111121112211212122222212221121112121221222111212111222212112112122122112111111111111111111111111", "positions_angstrom": [[5.747, 2.725, 7.405], [1.735, 3.892, 5.436], [0.318, 4.396, 7.583], [6.03, 3.404, 8.837], [6.294, 5.914, 7.265], [4.726, 3.77, 10.779], [1.274, 3.866, 9.768], [0.259, 4.372, 5.955], [9.318, 0.576, 5.174], [0.422, 3.15, 18.487], [5.131, 6.697, 5.169], [9.774, 7.268, 10.646], [0.624, 5.119, 8.983], [8.435, 3.49, 14.024], [8.843, 1.992, 5.835], [10.344, 5.91, 5.552], [7.461, 5.685, 8.367], [9.013, 8.357, 5.814], [1.593, 8.544, 7.538], [6.74, 7.781, 10.457], [6.5, 4.325, 5.214], [5.774, 8.804, 9.568], [0.386, 10.255, 12.093], [5.953, 2.95, 5.816], [1.7, 7.894, 9.014], [6.017, 7.539, 11.88], [3.918, 0.04, 8.401], [9.886, 5.812, 9.84], [1.015, 6.272, 12.874], [4.331, 8.952, 8.777], [9.634, 3.344, 5.345], [9.035, 6.769, 6.016], [1.346, 0.962, 8.207], [1.765, 3.579, 11.26], [9.293, 9.62, 16.534], [6.416, 5.857, 5.636], [0.422, 8.214, 9.965], [2.049, 9.017, 6.056], [7.996, 7.889, 17.955], [10.226, 0.905, 8.238], [6.891, 6.368, 9.69], [4.352, 7.884, 7.508], [3.193, 3.701, 6.164], [1.737, 6.284, 8.816], [8.57, 1.931, 13.752], [0.735, 9.336, 5.198], [3.075, 8.433, 9.698], [5.054, 4.802, 11.95], [9.304, 1.963, 7.404], [8.096, 9.468, 17.696], [8.743, 6.346, 7.589], [9.842, 10.011, 7.511], [1.572, 4.992, 12.029], [4.4, 3.028, 5.251], [8.364, 8.104, 10.616], [3.531, 5.275, 6.645], [5.862, 2.628, 10.304], [4.773, 4.423, 9.269], [7.236, 1.981, 5.5], [2.794, 10.474, 6.163], [9.833, 9.723, 5.911], [7.792, 6.409, 5.061], [10.332, 1.123, 11.43], [9.01, 1.626, 12.232], [3.943, 6.858, 6.271], [9.932, 1.014, 9.85], [7.516, 4.09, 8.684], [10.158, 6.872, 12.184], [2.828, 7.73, 5.458], [3.059, 2.506, 7.286], [2.815, 0.906, 7.516], [8.158, 10.372, 18.998], [9.482, 1.01, 14.822], [4.434, 5.36, 18.604], [8.842, 3.918, 16.534], [6.305, 4.448, 16.116], [0.461, 5.586, 23.509], [3.423, 8.001, 18.004], [4.735, 0.138, 16.715], [0.621, 1.678, 19.807], [2.212, 8.25, 22.404], [7.46, 5.586, 23.509], [2.098, 5.706, 19.711], [2.283, 2.892, 20.231], [7.462, 6.839, 21.925], [5.396, 0.521, 18.842], [9.21, 8.25, 22.407], [5.669, 2.757, 20.298], [7.459, 4.115, 22.121], [5.708, 2.999, 22.411], [0.46, 9.365, 22.121], [9.209, 4.438, 23.936], [7.462, 0.334, 23.515], [7.458, 1.588, 21.933], [2.186, 8.147, 20.314], [0.46, 0.333, 23.515], [5.715, 9.687, 23.936], [2.21, 4.436, 23.938], [0.343, 6.745, 19.724], [1.826, 0.819, 14.455], [7.463, 9.367, 22.118], [8.525, 6.214, 15.507], [5.777, 4.009, 17.978], [4.618, 1.44, 15.252], [5.705, 1.631, 23.887], [9.24, 8.015, 20.344], [2.209, 6.879, 23.876], [9.119, 4.122, 18.604], [5.71, 6.882, 23.878], [3.959, 5.586, 23.507], [1.757, 9.514, 13.306], [3.957, 4.113, 22.118], [9.208, 9.685, 23.939], [9.212, 1.629, 23.887], [2.005, 9.421, 18.684], [7.206, 5.238, 18.736], [3.444, 1.589, 13.737], [2.208, 1.626, 23.889], [7.623, 6.902, 19.792], [5.708, 4.441, 23.933], [3.968, 1.646, 19.769], [3.395, 10.403, 12.703], [2.865, 3.584, 14.017], [2.208, 2.996, 22.414], [0.46, 6.838, 21.923], [3.961, 6.839, 21.923], [2.213, 9.684, 23.934], [9.134, 2.495, 20.204], [9.213, 6.88, 23.881], [6.927, 10.085, 16.639], [5.738, 7.674, 20.186], [0.46, 1.586, 21.932], [0.435, 0.342, 18.359], [4.539, 9.096, 15.629], [9.208, 2.998, 22.412], [3.842, 6.913, 19.687], [3.957, 1.587, 21.931], [5.713, 8.25, 22.404], [7.214, 1.037, 14.114], [3.962, 0.334, 23.514], [3.965, 9.366, 22.12], [7.398, 2.706, 18.25], [7.255, 1.464, 19.752], [0.46, 4.113, 22.121], [4.474, 6.558, 14.19], [6.909, 5.595, 13.687], [4.032, 2.806, 18.077], [9.266, 5.456, 20.135], [0.688, 0.501, 16.216], [0.551, 8.134, 18.201], [1.168, 3.124, 15.992], [10.361, 5.722, 17.878], [5.576, 6.178, 12.992], [1.836, 4.351, 15.13], [7.996, 10.277, 15.105], [7.904, 4.665, 15.372], [1.303, 8.762, 15.334], [2.316, 4.217, 18.274], [2.032, 7.518, 12.988], [0.961, 2.283, 11.788], [2.376, 0.382, 20.032], [0.75, 5.65, 14.39], [3.265, 7.542, 15.78], [3.334, 3.049, 11.285], [10.058, 7.367, 16.462], [8.07, 8.981, 14.215], [2.667, 5.316, 16.299], [2.793, 0.146, 17.229]]}, "structure_after_r2SCAN": {"cell_angstrom": [10.5, 10.5, 29.0], "elements": "O O O Si O Si O Si O O O Si Si O Si O Si O O Si O O O Si Si O O O Si Si O Si O Si O Si O Si O Si O O Si O Si O O O O Si O O O O O O O O O O Si O Si O Si O O O O O Si O O O O O Hf O Hf Hf Hf Hf O O O O Hf O O Hf O O Hf O O Hf O O Hf O O O Hf O O O O Hf O Hf Hf O O O Hf O Hf O Hf O Hf O O Hf O O O O O O O O O O Hf Hf O Hf O Hf O O Hf O O O O O Lu O O O V V V V O Lu O O O O Lu O Lu O O O", "tags": "000101100101110000010110110111000110101010011011010010101100001101010001111121112211212122222212221121112121221222111212111222212112112122122112111111111111111111111111", "positions_angstrom": [[5.747, 2.725, 7.405], [1.735, 3.892, 5.436], [0.318, 4.396, 7.583], [6.028, 3.411, 8.832], [6.294, 5.914, 7.265], [4.707, 3.812, 10.74], [1.299, 3.87, 9.732], [0.259, 4.372, 5.955], [9.318, 0.576, 5.174], [0.433, 3.256, 18.315], [5.131, 6.697, 5.169], [9.777, 7.287, 10.604], [0.64, 5.129, 8.97], [8.328, 3.568, 13.86], [8.843, 1.992, 5.835], [10.344, 5.91, 5.552], [7.461, 5.685, 8.367], [9.013, 8.357, 5.814], [1.593, 8.544, 7.538], [6.759, 7.822, 10.399], [6.5, 4.325, 5.214], [5.809, 8.836, 9.499], [0.37, 10.292, 12.039], [5.953, 2.95, 5.816], [1.723, 7.894, 9.01], [6.015, 7.632, 11.816], [3.918, 0.04, 8.401], [9.898, 5.824, 9.81], [1.017, 6.336, 12.792], [4.343, 8.961, 8.763], [9.634, 3.344, 5.345], [9.035, 6.769, 6.016], [1.346, 0.962, 8.207], [1.757, 3.611, 11.234], [9.316, 9.72, 16.338], [6.416, 5.857, 5.636], [0.442, 8.222, 9.945], [2.049, 9.017, 6.056], [8.027, 7.981, 17.746], [10.226, 0.905, 8.238], [6.89, 6.378, 9.684], [4.352, 7.884, 7.508], [3.193, 3.701, 6.164], [1.76, 6.287, 8.808], [8.52, 2.015, 13.611], [0.735, 9.336, 5.198], [3.099, 8.429, 9.691], [5.0, 4.897, 11.861], [9.304, 1.963, 7.404], [8.123, 9.564, 17.499], [8.743, 6.346, 7.589], [9.842, 10.011, 7.511], [1.565, 5.041, 11.96], [4.4, 3.028, 5.251], [8.378, 8.134, 10.538], [3.531, 5.275, 6.645], [5.851, 2.668, 10.31], [4.756, 4.429, 9.218], [7.236, 1.981, 5.5], [2.794, 10.474, 6.163], [9.833, 9.723, 5.911], [7.792, 6.409, 5.061], [10.326, 1.166, 11.39], [8.984, 1.713, 12.104], [3.943, 6.858, 6.271], [9.925, 1.032, 9.824], [7.516, 4.09, 8.684], [10.125, 6.888, 12.144], [2.828, 7.73, 5.458], [3.059, 2.506, 7.286], [2.815, 0.906, 7.516], [8.178, 10.462, 18.804], [9.45, 1.138, 14.683], [4.449, 5.425, 18.487], [8.872, 3.957, 16.342], [6.305, 4.504, 15.983], [0.478, 5.683, 23.299], [3.464, 8.115, 17.831], [4.746, 0.232, 16.527], [0.629, 1.778, 19.608], [2.229, 8.348, 22.194], [7.476, 5.684, 23.299], [2.102, 5.822, 19.504], [2.311, 2.985, 20.026], [7.478, 6.936, 21.715], [5.401, 0.589, 18.652], [9.227, 8.347, 22.197], [5.687, 2.858, 20.071], [7.475, 4.212, 21.911], [5.724, 3.096, 22.201], [0.476, 9.463, 21.911], [9.225, 4.536, 23.726], [7.478, 0.432, 23.305], [7.475, 1.686, 21.723], [2.198, 8.254, 20.11], [0.477, 0.431, 23.305], [5.732, 9.785, 23.726], [2.227, 4.534, 23.728], [0.351, 6.841, 19.52], [1.871, 0.903, 14.281], [7.48, 9.465, 21.908], [8.504, 6.284, 15.366], [5.785, 4.075, 17.856], [4.648, 1.525, 15.054], [5.722, 1.728, 23.677], [9.255, 8.119, 20.13], [2.225, 6.976, 23.666], [9.127, 4.219, 18.406], [5.727, 6.979, 23.668], [3.976, 5.684, 23.297], [1.824, 9.586, 13.167], [3.973, 4.211, 21.908], [9.225, 9.783, 23.729], [9.228, 1.726, 23.677], [2.011, 9.516, 18.489], [7.219, 5.327, 18.556], [3.474, 1.685, 13.546], [2.224, 1.724, 23.679], [7.635, 7.001, 19.588], [5.724, 4.538, 23.723], [3.98, 1.724, 19.572], [3.428, 10.494, 12.522], [2.901, 3.69, 13.905], [2.225, 3.094, 22.204], [0.476, 6.936, 21.713], [3.977, 6.936, 21.713], [2.229, 9.782, 23.724], [9.142, 2.586, 20.003], [9.229, 6.977, 23.671], [6.95, 10.172, 16.449], [5.758, 7.778, 19.985], [0.477, 1.684, 21.722], [0.443, 0.441, 18.168], [4.553, 9.198, 15.428], [9.225, 3.096, 22.202], [3.859, 7.008, 19.504], [3.974, 1.685, 21.721], [5.73, 8.348, 22.194], [7.204, 1.051, 13.907], [3.979, 0.431, 23.304], [3.981, 9.464, 21.91], [7.42, 2.784, 18.057], [7.282, 1.552, 19.558], [0.477, 4.211, 21.911], [4.448, 6.652, 14.084], [6.871, 5.669, 13.577], [4.044, 2.866, 17.871], [9.281, 5.551, 19.942], [0.705, 0.611, 16.028], [0.571, 8.226, 17.992], [1.238, 3.192, 15.883], [10.345, 5.822, 17.676], [5.548, 6.265, 12.892], [1.889, 4.438, 15.032], [8.003, 10.33, 14.914], [7.885, 4.733, 15.235], [1.347, 8.855, 15.173], [2.35, 4.291, 18.11], [2.029, 7.584, 12.817], [0.959, 2.319, 11.766], [2.388, 0.475, 19.828], [0.785, 5.751, 14.323], [3.265, 7.654, 15.665], [3.33, 3.07, 11.271], [10.063, 7.45, 16.261], [8.126, 9.015, 14.059], [2.742, 5.4, 16.176], [2.804, 0.225, 17.016]]}, "run_times": ["melt and quench of 2 cells with the learned potential PET-MAD, 64 runs (168 atoms): 2,407 to 5,410 s each on 4 vCPUs (AMD EPYC, Intel Xeon).", "r²SCAN relaxation, 128 runs (168 atoms): 108 to 1,601 s each on 16 vCPUs (AMD EPYC, Intel Xeon).", "HSE06 single point, 4 runs (168 atoms): 664 to 1,218 s each on 16 vCPUs (AMD EPYC, Intel Xeon)."]}